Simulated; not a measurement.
{"molecule": "CoHCl2", "what": "How dichlorohydridocobalt ionises, takes up an electron and breaks into ions, in the gas", "formula": "HCl2Co", "about": "Each species is calculated as one molecule in vacuum, in its lowest form found. Molecules are chosen to fill series, and some have never been made.", "series": ["The ions of MHCl2, in the gas", "The ions of CoCl2X, in the gas", "The ions of CoH₃₋ₙClₙ, in the gas", "The ions of CoHClₙ, in the gas", "Ions by the loss of H from MHCl2, in the gas", "Ions by the loss of X from CoCl2X, in the gas", "Ions by the loss of H from CoHClₙ, in the gas", "Ions by the loss of Cl from MHCl2, in the gas", "Ions by the loss of Cl from CoCl2X, in the gas", "Ions by the loss of Cl from CoH₃₋ₙClₙ, in the gas"], "method": {"program": "PySCF 2.15.1, with density fitting. Our own code converges most of its orbitals, by direct minimisation, moves the atoms, and does some of its sums in a faster order.", "structures": "Relaxed in ωB97X-D3(BJ) and def2-TZVP (def2-SVP on C and H past 12 atoms), with core potentials beyond Kr, and with diffuse s and p functions for an anion. Differences of its forces gave the harmonic vibrations. Hirshfeld's charges and spins rest on spherical, spin-restricted Hartree–Fock atoms in their ground configurations, with fractional fillings.", "search": "A neutral's shapes, conformers and spins were searched with the learned potential OrbMol-v2, and then with DFT. Each ion was relaxed in its likely spins, first in def2-SVP, from the neutral's structure, from forms that the potential proposed and, with up to 8 atoms, from stretched and bent ones. It's the lowest form that any start reached, even if its bonds changed. Other isomers weren't searched for, and may lie lower.", "energies": "Differences of single points on those structures, with all electrons and scalar relativity (X2C), in x2c-TZVPPall with diffuse s, p and d functions (on H, x2c-TZVPall with a diffuse s). Each electronic state is the lowest found in ωB97X-D3(BJ), and the other methods start from it. Open shells are unrestricted, and so is a singlet where that was found to lower it. The main method is ωB97M-V, whose VV10 term is added after convergence, and B2GP-PLYP is a double hybrid. Each species has the spin that is lowest in ωB97M-V, unless all three other functionals put another lower. PBE0, and r²SCAN more so, tend to spread a hole or an extra electron too widely, which makes such ions too stable. An anion counts only if it holds its electron, in ωB97M-V and at its own structure, since the energy of one that doesn't depends on the basis.", "CCSD(T)": "On BHandHLYP's determinant of the same state, in x2c-QZVPPall with diffuse s to f functions (on H, x2c-TZVPPall with diffuse s and p). The empty orbitals are cut to the natural ones with fillings over about 10⁻⁴, and MP2 adds the rest. The valence is correlated, with the outer core of groups 1 to 12 and the filled d shell of groups 13 and 14. It isn't extrapolated to a complete basis.", "shared_terms": "Every method's value includes the same spin–orbit shift, from two-component X2C with Boettger's screening, in a split-valence basis, with 30% exact and 70% non-collinear Slater exchange, whose spin part is scaled where a transition metal's spin would otherwise change. In tests that scaling itself lowered a state by up to 0.14 eV (2% of an ionisation energy), and which states had it isn't recorded. The shift can also miss much of a degenerate level's lowering, which matters most in small radicals of heavy metals. Adiabatic values and thresholds are for 0 K, with the same unscaled zero-point energies. Vertical ones have none. An affinity is positive where the anion lies below the neutral.", "neutrals_whose_search_was_refined_in_PBE0-D3(BJ)_in_dft": ["CoCl2", "CoHCl"]}, "checks_against_measurements": ["On 24 measured vertical ionisation energies of transition metals' compounds (d⁰ and d¹⁰ halides and oxides, metallocenes and two carbonyls), ωB97M-V is off by a mean of 0.22 eV (2.3%), which passes the limit of 5% that was set beforehand, as do its trends. It had no case like this one, so this counts as unchecked.", "On 23 measured adiabatic ionisation energies of transition metals' compounds (small oxides, carbonyls, Cp compounds and three monofluorides), ωB97M-V is off by a mean of 0.22 eV (2.9%), which passes the limit of 5% that was set beforehand, as do its trends. It had no case like this one, so this counts as unchecked.", "On 36 measured adiabatic electron affinities of transition metals' compounds (mostly oxides and carbonyls, with only two halides), ωB97M-V is off by a mean of 0.20 eV (9.8%), which passes the limit of 12% that was set beforehand, as do its trends. It had no case like this one, so this counts as unchecked.", "On 14 measured vertical detachment energies (two thirds of them of metal halides' closed-shell anions), ωB97M-V is off by a mean of 0.13 eV (2.7%), but that is too few to judge. It gave no value for 1 more. Its mean signed error is -2.0%, and its largest is 0.22 eV. Its differences between related molecules are 17% off, and 5 of the 5 that are clearly not zero have the right sign. The other methods' mean errors are PBE0-D3(BJ) 11.1% on 14, r²SCAN-D4 15.0% on 14, B2GP-PLYP-D3(BJ) 5.4% on 14, CCSD(T) 1.2% on 14.", "On 16 measured thresholds of dissociative ionisation (of halomethanes, three hydrides and three carbonyls), ωB97M-V is off by a mean of 0.25 eV (2.1%), which passes the limit of 3% that was set beforehand, as do its trends. It had no case like this one, so this counts as unchecked.", "Vertical affinities and the other thresholds have no check of their own."], "check_of_the_search": "120 of these molecules, of up to 25 atoms, were drawn at random and calculated again from other starts, with twice the search. Of 63 main-group ones, 59 kept their ionisation energies and adiabatic affinity within 0.05 eV (about 0.5% of an ionisation energy), and in 1 a value changed by over 0.2 eV or only one search found the ion. Of 57 with a transition metal, 54 kept their ionisation energies and adiabatic affinity within 0.05 eV (about 0.5% of an ionisation energy), and in none a value changed by over 0.2 eV or only one search found the ion.", "check_in_a_second_code": "Psi4 1.11 repeated ωB97M-V's single points for 56 small molecules drawn at random, from its own first guess and with no search for the electronic state. Of 99 adiabatic ionisation energies and affinities, 88 agree within 0.02 eV (about 0.2% of an ionisation energy, or 1% of an affinity), and 9 differ by over 0.1 eV. In 8 of those Psi4's total energies are the higher, as they would be if it stopped in a higher state. The median difference is 0.3 meV. ", "doubts": ["Some of these results are doubtful; see the notes after them."], "ionisation": {"vertical_ionisation_energy": {"eV": {"ωB97M-V": 10.48, "PBE0-D3(BJ)": 10.15, "r²SCAN-D4": 9.78, "B2GP-PLYP-D3(BJ)": 10.26, "CCSD(T)": 10.22}, "agreement": "They agree on its sign, and span 0.70 eV (7% of ωB97M-V's).", "of_which_eV": {"spin–orbit": 0.0}}, "adiabatic_ionisation_energy": {"the_ion_is": "rearranged", "eV": {"ωB97M-V": 8.09, "PBE0-D3(BJ)": 8.12, "r²SCAN-D4": 8.63, "B2GP-PLYP-D3(BJ)": 7.89, "CCSD(T)": 8.29}, "agreement": "They agree on its sign, and span 0.74 eV (9% of ωB97M-V's).", "of_which_eV": {"zero-point": 0.05, "spin–orbit": 0.0}}, "the_ion's_relaxation_from_the_neutral's_structure_in_ωB97M-V_eV": -2.44, "the_orbital_that_is_emptied_in_ωB97M-V": {"percent_on": {"Co 3d": 79, "Cl 3p": 18}, "rms_radius_Å": 1.2, "without_that_electron_it_is_a": "quartet"}, "notes": ["CoHCl2⁺ has 1 stretched or broken Co–H bond (2.89 Å) and 1 new Cl–H contact at a bonding distance (1.29 Å).", "A spectrum is unlikely to show the adiabatic value, since that form is so unlike the neutral, and a barrier may lie between them."]}, "attachment": {"vertical_electron_affinity": {"eV": {"ωB97M-V": 2.63, "PBE0-D3(BJ)": 2.44, "r²SCAN-D4": 2.43, "B2GP-PLYP-D3(BJ)": 2.77, "CCSD(T)": 2.65}, "agreement": "They agree on its sign, and span 0.34 eV (13% of ωB97M-V's).", "of_which_eV": {"spin–orbit": 0.0}}, "adiabatic_electron_affinity": {"eV": {"ωB97M-V": 3.4, "PBE0-D3(BJ)": 3.25, "r²SCAN-D4": 2.92, "B2GP-PLYP-D3(BJ)": 3.53, "CCSD(T)": 3.21}, "agreement": "They agree on its sign, and span 0.61 eV (18% of ωB97M-V's).", "of_which_eV": {"zero-point": 0.03, "spin–orbit": 0.0}}, "anion's_vertical_detachment_energy": {"eV": {"ωB97M-V": 4.42, "PBE0-D3(BJ)": 4.18, "r²SCAN-D4": 3.83, "B2GP-PLYP-D3(BJ)": 4.36, "CCSD(T)": 4.39}, "agreement": "They agree on its sign, and span 0.59 eV (13% of ωB97M-V's).", "of_which_eV": {"spin–orbit": 0.0}}, "the_ion's_relaxation_from_the_neutral's_structure_in_ωB97M-V_eV": -0.74, "the_extra_electron's_orbital_in_the_relaxed_anion_in_ωB97M-V": {"percent_on": {"Co 3d": 89, "Cl 3p": 11}, "rms_radius_Å": 1.1, "without_that_electron_it_is_a": "quintet"}}, "breaking": {"a_threshold_is": "The least energy that an electron has to bring, for two parts at rest in their lowest forms. An ion can appear later than that, since no barrier or rate of breaking is calculated, and attachment happens only at the molecule's resonances, which aren't calculated either. A negative threshold means that the step gives out energy. To break a bond into neutrals or an ion pair, an electron usually has to excite the molecule first, which can take several eV more than the energy given. Only the breaks that are listed were calculated, and another, such as one within a ligand or the loss of H2 or HX, may need less.", "breaks": [{"parts": [{"species": "CoCl2", "name": "cobalt dichloride", "spins": {"CoCl2": "quartet", "CoCl2⁺": "quintet", "CoCl2⁻": "triplet"}, "in_ωB97M-V_eV": {"adiabatic ionisation energy": 10.82, "adiabatic electron affinity": 2.53}}, {"species": "H", "name": "hydrogen atom", "spins": {"H": "doublet", "H⁺": "singlet", "H⁻": "singlet"}, "in_ωB97M-V_eV": {"adiabatic ionisation energy": 13.45, "adiabatic electron affinity": 0.76}}], "thresholds": [{"bond dissociation energy at 0 K": "CoHCl2 → CoCl2 + H", "eV": {"ωB97M-V": 1.08, "PBE0-D3(BJ)": 1.14, "r²SCAN-D4": 1.57, "B2GP-PLYP-D3(BJ)": 0.83, "CCSD(T)": 1.24}, "agreement": "They agree on its sign, and span 0.74 eV (69% of ωB97M-V's).", "of_which_eV": {"zero-point": -0.16, "spin–orbit": 0.0}}, {"dissociative ionisation": "e⁻ + CoHCl2 → CoCl2⁺ + H + 2 e⁻", "eV": {"ωB97M-V": 11.91, "PBE0-D3(BJ)": 11.53, "r²SCAN-D4": 11.53, "B2GP-PLYP-D3(BJ)": 11.46, "CCSD(T)": 11.85}, "agreement": "They agree on its sign, and span 0.45 eV (4% of ωB97M-V's).", "of_which_eV": {"zero-point": -0.15, "spin–orbit": 0.01}, "dissociation_energy_of_CoHCl2⁺_into_these_in_ωB97M-V_eV": 3.82}, {"dissociative ionisation": "e⁻ + CoHCl2 → CoCl2 + H⁺ + 2 e⁻", "eV": {"ωB97M-V": 14.54, "PBE0-D3(BJ)": 14.78, "r²SCAN-D4": 15.17, "B2GP-PLYP-D3(BJ)": 14.41, "CCSD(T)": 14.84}, "agreement": "They agree on its sign, and span 0.76 eV (5% of ωB97M-V's).", "of_which_eV": {"zero-point": -0.16, "spin–orbit": 0.0}, "dissociation_energy_of_CoHCl2⁺_into_these_in_ωB97M-V_eV": 6.45}, {"dissociative attachment": "e⁻ + CoHCl2 → CoCl2⁻ + H", "eV": {"ωB97M-V": -1.45, "PBE0-D3(BJ)": -1.28, "r²SCAN-D4": -0.95, "B2GP-PLYP-D3(BJ)": -1.86, "CCSD(T)": -1.24}, "agreement": "They agree on its sign, and span 0.91 eV (63% of ωB97M-V's).", "of_which_eV": {"zero-point": -0.16, "spin–orbit": 0.0}, "dissociation_energy_of_CoHCl2⁻_into_these_in_ωB97M-V_eV": 1.95}, {"dissociative attachment": "e⁻ + CoHCl2 → CoCl2 + H⁻", "eV": {"ωB97M-V": 0.32, "PBE0-D3(BJ)": 0.56, "r²SCAN-D4": 0.89, "B2GP-PLYP-D3(BJ)": 0.32, "CCSD(T)": 0.52}, "agreement": "They agree on its sign, and span 0.57 eV (178% of ωB97M-V's).", "of_which_eV": {"zero-point": -0.16, "spin–orbit": 0.0}, "dissociation_energy_of_CoHCl2⁻_into_these_in_ωB97M-V_eV": 3.72}, {"ion pair": "e⁻ + CoHCl2 → CoCl2⁺ + H⁻ + e⁻", "eV": {"ωB97M-V": 11.15, "PBE0-D3(BJ)": 10.95, "r²SCAN-D4": 10.85, "B2GP-PLYP-D3(BJ)": 10.95, "CCSD(T)": 11.13}, "agreement": "They agree on its sign, and span 0.30 eV (3% of ωB97M-V's).", "of_which_eV": {"zero-point": -0.15, "spin–orbit": 0.01}}]}, {"parts": [{"species": "CoHCl", "name": "chlorohydridocobalt", "spins": {"CoHCl": "quartet", "CoHCl⁺": "triplet", "CoHCl⁻": "triplet"}, "in_ωB97M-V_eV": {"adiabatic ionisation energy, to CoHCl⁺ (rearranged)": 8.47, "adiabatic electron affinity": 2.09}, "notes": ["CoHCl⁺ has 1 stretched or broken Co–H bond (2.92 Å) and 1 new Cl–H contact at a bonding distance (1.29 Å)."]}, {"species": "Cl", "name": "chlorine atom", "spins": {"Cl": "doublet", "Cl⁺": "triplet", "Cl⁻": "singlet"}, "in_ωB97M-V_eV": {"adiabatic ionisation energy": 12.99, "adiabatic electron affinity": 3.59}}], "thresholds": [{"bond dissociation energy at 0 K": "CoHCl2 → CoHCl + Cl", "eV": {"ωB97M-V": 2.64, "PBE0-D3(BJ)": 2.74, "r²SCAN-D4": 3.28, "B2GP-PLYP-D3(BJ)": 2.36, "CCSD(T)": 2.81}, "agreement": "They agree on its sign, and span 0.92 eV (35% of ωB97M-V's).", "of_which_eV": {"zero-point": -0.04, "spin–orbit": -0.05}}, {"dissociative ionisation": "e⁻ + CoHCl2 → CoHCl⁺ (rearranged) + Cl + 2 e⁻", "eV": {"ωB97M-V": 11.12, "PBE0-D3(BJ)": 11.34, "r²SCAN-D4": 12.08, "B2GP-PLYP-D3(BJ)": 10.67, "CCSD(T)": 11.51}, "agreement": "They agree on its sign, and span 1.41 eV (13% of ωB97M-V's).", "of_which_eV": {"zero-point": 0.01, "spin–orbit": -0.04}, "dissociation_energy_of_CoHCl2⁺_into_these_in_ωB97M-V_eV": 3.03}, {"dissociative ionisation": "e⁻ + CoHCl2 → CoHCl + Cl⁺ + 2 e⁻", "eV": {"ωB97M-V": 15.63, "PBE0-D3(BJ)": 15.71, "r²SCAN-D4": 16.31, "B2GP-PLYP-D3(BJ)": 15.25, "CCSD(T)": 15.71}, "agreement": "They agree on its sign, and span 1.06 eV (7% of ωB97M-V's).", "of_which_eV": {"zero-point": -0.04, "spin–orbit": -0.02}, "dissociation_energy_of_CoHCl2⁺_into_these_in_ωB97M-V_eV": 7.54}, {"dissociative attachment": "e⁻ + CoHCl2 → CoHCl⁻ + Cl", "eV": {"ωB97M-V": 0.55, "PBE0-D3(BJ)": 0.78, "r²SCAN-D4": 1.07, "B2GP-PLYP-D3(BJ)": 0.13, "CCSD(T)": 0.8}, "agreement": "They agree on its sign, and span 0.94 eV (171% of ωB97M-V's).", "of_which_eV": {"zero-point": -0.05, "spin–orbit": -0.04}, "dissociation_energy_of_CoHCl2⁻_into_these_in_ωB97M-V_eV": 3.95}, {"dissociative attachment": "e⁻ + CoHCl2 → CoHCl + Cl⁻", "eV": {"ωB97M-V": -0.94, "PBE0-D3(BJ)": -0.78, "r²SCAN-D4": -0.29, "B2GP-PLYP-D3(BJ)": -1.15, "CCSD(T)": -0.71}, "agreement": "They agree on its sign, and span 0.86 eV (91% of ωB97M-V's).", "of_which_eV": {"zero-point": -0.04, "spin–orbit": -0.01}, "dissociation_energy_of_CoHCl2⁻_into_these_in_ωB97M-V_eV": 2.46}, {"ion pair": "e⁻ + CoHCl2 → CoHCl⁺ (rearranged) + Cl⁻ + e⁻", "eV": {"ωB97M-V": 7.53, "PBE0-D3(BJ)": 7.82, "r²SCAN-D4": 8.51, "B2GP-PLYP-D3(BJ)": 7.16, "CCSD(T)": 7.99}, "agreement": "They agree on its sign, and span 1.35 eV (18% of ωB97M-V's).", "of_which_eV": {"zero-point": 0.01, "spin–orbit": 0.0}}]}], "notes": ["In ωB97M-V the lowest dissociative ionisation here is e⁻ + CoHCl2 → CoHCl⁺ (rearranged) + Cl + 2 e⁻, at 11.12 eV. Another is lower in r²SCAN-D4.", "Of the thresholds given, the lowest whose ion keeps its own bonds is e⁻ + CoHCl2 → CoCl2⁺ + H + 2 e⁻, at 11.91 eV.", "In ωB97M-V the lowest dissociative attachment here is e⁻ + CoHCl2 → CoCl2⁻ + H, at -1.45 eV. It's the lowest in the other methods too."]}, "structures": [{"species": "CoHCl2", "spin": "triplet", "⟨S²⟩_in_ωB97M-V": 2.08, "spins_relaxed": ["singlet", "triplet", "quintet"], "starts_relaxed": {"by the learned potential": 42, "by DFT": 15}, "in_ωB97X-D3(BJ)": {"parts": [{"part": "Co", "count": 1, "Hirshfeld_charge_e": 0.34, "Hirshfeld_spin": 2.0}, {"part": "H", "count": 1, "distances_Å": {"Co–H": 1.447}, "Hirshfeld_charge_e": 0.06, "Hirshfeld_spin": -0.14}, {"part": "Cl", "count": 2, "distances_Å": {"Co–Cl": 2.08}, "Hirshfeld_charge_e": -0.2, "Hirshfeld_spin": 0.07}], "angles_degrees": {"Cl–Co–Cl": [177], "Cl–Co–H": [91, 92]}, "zero_point_energy_eV": 0.219, "harmonic_wavenumbers_cm⁻¹": "102 124 359 440 523 1991", "atoms_Å": "Co 0.000 0.000 0.000; H 0.296 -1.408 -0.156; Cl -1.984 -0.425 0.457; Cl 1.963 0.535 -0.441"}}, {"species": "CoHCl2⁺", "spin": "quartet", "⟨S²⟩_in_ωB97M-V": 3.76, "spins_relaxed": ["doublet", "quartet", "sextet"], "starts_relaxed": {"by the learned potential": 27, "by DFT": 10}, "in_ωB97X-D3(BJ)": {"parts": [{"part": "Co", "count": 1, "Hirshfeld_charge_e": 0.68, "Hirshfeld_spin": 2.74}, {"part": "H", "count": 1, "distances_Å": {"Co–H": 2.893}, "Hirshfeld_charge_e": 0.21, "Hirshfeld_spin": 0.0}, {"part": "Cl", "count": 1, "distances_Å": {"Co–Cl": 2.053}, "Hirshfeld_charge_e": -0.07, "Hirshfeld_spin": 0.23}, {"part": "Cl", "count": 1, "distances_Å": {"Co–Cl": 2.327}, "Hirshfeld_charge_e": 0.19, "Hirshfeld_spin": 0.03}], "angles_degrees": {"Cl–Co–Cl": [179], "Cl–Co–H": [26, 154]}, "zero_point_energy_eV": 0.27, "harmonic_wavenumbers_cm⁻¹": "37 72 252 509 591 2891", "atoms_Å": "Co 0.000 0.000 0.000; H -2.145 -0.863 1.738; Cl 1.943 -0.005 -0.662; Cl -2.199 -0.019 0.759"}}, {"species": "CoHCl2⁻", "spin": "quartet", "⟨S²⟩_in_ωB97M-V": 3.76, "spins_relaxed": ["doublet", "quartet"], "starts_relaxed": {"by the learned potential": 40, "by DFT": 15}, "in_ωB97X-D3(BJ)": {"parts": [{"part": "Co", "count": 1, "Hirshfeld_charge_e": 0.13, "Hirshfeld_spin": 2.72}, {"part": "H", "count": 1, "distances_Å": {"Co–H": 1.613}, "Hirshfeld_charge_e": -0.22, "Hirshfeld_spin": 0.09}, {"part": "Cl", "count": 2, "distances_Å": {"Co–Cl": 2.251}, "Hirshfeld_charge_e": -0.45, "Hirshfeld_spin": 0.1}], "angles_degrees": {"Cl–Co–Cl": [120], "Cl–Co–H": [120]}, "zero_point_energy_eV": 0.194, "harmonic_wavenumbers_cm⁻¹": "95 299 320 341 460 1614", "atoms_Å": "Co 0.000 0.000 0.000; H 0.817 0.505 -1.296; Cl 0.958 0.119 2.033; Cl -1.942 -1.104 -0.272"}}], "notes_on_the_results": {"doubts": ["ωB97M-V is 0.46 eV from CCSD(T) for e⁻ + CoHCl2 → CoHCl⁺ (rearranged) + Cl⁻ + e⁻ (and over 0.35 eV for 1 more threshold), so the main value is unsure.", "In the reference determinant of CCSD(T), CoHCl2 is a mixture of spins (⟨S²⟩ is 2.32, against 2.00 for a pure triplet), which makes CCSD(T) and B2GP-PLYP-D3(BJ) less sure.", "In the reference determinant of B2GP-PLYP-D3(BJ), CoCl2⁻ is a mixture of spins (⟨S²⟩ is 2.17, against 2.00 for a pure triplet), which makes B2GP-PLYP-D3(BJ) less sure.", "In the reference determinant of CCSD(T), CoHCl2⁻ at the neutral's structure is a mixture of spins (⟨S²⟩ is 1.00, against 0.75 for a pure doublet), which makes CCSD(T) and B2GP-PLYP-D3(BJ) less sure.", "The lowest state of CoHCl2 at the anion's structure differs from the anion's by more than one electron's orbital, so a spectrum's first strong band may be another's."]}, "run_times": ["search over shapes, conformers and spins, with the learned potential OrbMol-v2 (4 atoms): 19 s on 4 vCPUs (AMD EPYC).", "ωB97X-D3(BJ) relaxations of a neutral species, with its vibrations, and its single points in four functionals and with spin–orbit coupling, and its ions at that structure, its Hartree–Fock orbitals and its dipole in small fields, in PySCF, 5 runs (1 to 4 atoms): 6 to 820 s each on 4 vCPUs (AMD EPYC).", "CCSD(T) in a quadruple-zeta basis, in PySCF, 15 runs (3 to 4 atoms): 117 to 648 s each on 8 vCPUs (AMD EPYC, Intel Xeon).", "search over the ions' shapes, conformers and spins, with the learned potential OrbMol-v2, 3 runs (3 to 4 atoms): 22 to 27 s each on 4 vCPUs (AMD EPYC).", "ωB97X-D3(BJ) relaxations of a cation, with its vibrations, and its single points in four functionals and with spin–orbit coupling, in PySCF, 5 runs (1 to 4 atoms): 4 to 798 s each on 4 vCPUs (AMD EPYC).", "ωB97X-D3(BJ) relaxations of an anion, with its vibrations, and its single points in four functionals and with spin–orbit coupling, in PySCF, 5 runs (1 to 4 atoms): 4 to 565 s each on 4 vCPUs (AMD EPYC).", "CCSD(T) in a quadruple-zeta basis, in PySCF, 6 runs (1 atoms): 4 to 10 s each on 4 vCPUs (AMD EPYC)."]}